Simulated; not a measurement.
{"formula": "Rh5Zn", "space_group": "C2/m", "property": "orbital make-up of the electronic states", "method": {"name": "r²SCAN, with Löwdin's projections of the states", "program": "our DFT code", "known_error": "In our tests on 61 crystals, our DFT code and VASP agreed within 0.05 eV on a centre and 1 point on a share nine times in ten, but another choice of orbitals often changes a share by 10 to 60% of itself, and typically moves a centre by 0.1 eV, or by 0.3 for an early metal's d and 0.7 for a metal's p."}, "notes": ["Our DFT code projects the states on free atoms' orbitals, made orthogonal by Löwdin's method, and our own script averages over energy, so counts and shares are approximate.", "A shell's centre is the mean energy of the middle 80% of its filled states, over all its element's atoms, and its marks are the means around their 10% and 90% points. Its count includes its share of the bonds, so a formally empty shell has one too.", "In our tests against measurement (in arXiv:1505.05245 and arXiv:2007.11150), r²SCAN put the d states of Zn and Cd 1.6 to 3.2 eV too high.", "Energies are from the Fermi level, and states are counted down to −12 eV, or −17 for Zn 3d. A shell may have gaps between its marks, so its centre is a mean and needn't be a level. Weight in a distant band can pull a mark far out, and the centre too.", "Densities of states are of both spins, and are converged to about 5%, except beside narrow peaks and in dips. Those at the Fermi level are averaged over about 0.1 eV, so beside a steep edge they take in its tail.", "The rest of the states lies in shells that aren't named, such as most elements' outer s, or in no orbital, as between the atoms. Most metals' empty p shells aren't projected on, so their neighbours' counts and shares take in part of that weight."], "structure": {"cell": {"a": 4.66, "b": 8.038, "c": 4.652, "beta": 109.76}, "sites": [["Rh", "2a", 0, 0, 0], ["Rh", "4g", 0, 0.3348, 0], ["Rh", "4h", 0, 0.1679, 0.5], ["Zn", "2d", 0, 0.5, 0.5]], "relaxed_in": "r²SCAN", "starting_structure": "a calculated one from the Alexandria database"}, "values": {"filled_shells": {"Rh 4d": {"electrons_per_atom": 8.2, "centre_eV": -2.87, "lower_mark_eV": -5.2, "upper_mark_eV": -0.6}, "Zn 3d": {"electrons_per_atom": 10.0, "centre_eV": -7.14, "lower_mark_eV": -7.3, "upper_mark_eV": -6.2}}, "states_at_the_fermi_level_per_eV_per_atom": 1.22, "mean_states_per_eV_per_atom_in_ranges_from_the_fermi_level": {"−1.5 to 0 eV": 1.27, "−0.3 to 0 eV": 1.1, "0 to 0.3 eV": 1.16, "0 to 1.5 eV": 0.8}, "shares_at_the_fermi_level_percent": {"Rh 4d": 93, "the rest": 7}, "states_at_the_fermi_level_per_eV_per_atom_of_its_element": {"Rh 4d": 1.36, "Zn 3d": 0.03}}, "ground_state": {"method": "r²SCAN", "program": "our DFT code", "energy_above_hull_meV_per_atom": 47, "magnetic_order": "none"}, "notes_on_the_results": {"notes": ["Within 1.5 eV of the Fermi level the density of states, per eV and atom and averaged over about 0.1 eV, is highest (1.53) at −1.10 eV. Within 1.5 eV of the Fermi level it is lowest (0.28) at +1.30 eV."]}, "run_times": {"this_property": ["Our DFT code, r²SCAN single point with density of states (6 atoms, 648 k-points, 4,335-point k-mesh for the density of states): 26 s on 16 vCPUs (AMD EPYC)."]}}